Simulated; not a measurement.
{"formula": "CrTa2SeS5", "space_group": "Cm", "property": "magnetic ground state among collinear orders", "method": {"name": "r²SCAN+rVV10", "program": "dft", "known_error": "On metals of V to Ni other than oxides and halides in our tests, it told rightly whether a magnet has a net moment or is an antiferromagnet in 82 of 96, made strong magnets' net moments 14% too large on average, and gave moments to 13 of 22 that have no magnetic order. Its competing phases and elements may have used any of our builds. Put on one zero, their energies agreed within 0.13 meV per atom in nine of ten, but about one magnetic run in fifty ended in another state."}, "notes": ["The moments are spins alone, and a site's is that within a sphere whose radius is about 0.4 of its atom's shortest bond.", "A label such as S1 counts that element's sites, in the structure's order.", "The values with spin–orbit coupling rest on a further run, with no atom moved and the spins started along c. All the others leave it out.", "Without a U, r²SCAN+rVV10 can turn an insulating sulfide or selenide with moments into a metal, as r²SCAN did GaV₄S₈ in our tests, though most such metals had no gap in HSE06 either.", "r²SCAN+rVV10 can give a metal moments that are too large, or that the real one lacks, and can choose the wrong order."], "caution": "Some of these results are doubtful; see the notes after them.", "structure": {"cell": {"a": 5.733, "b": 9.892, "c": 6.466, "beta": 106.59}, "sites": [["Cr", "2a", 0, 0, 0], ["Ta", "4b", 0.0068, 0.3314, -0.0002], ["Se", "2a", 0.2432, 0, 0.7288], ["S", "2a", 0.4066, 0, 0.2376], ["S", "4b", 0.2625, 0.3369, 0.7543], ["S", "4b", 0.4198, 0.3364, 0.2457]], "relaxed_in": "r²SCAN+rVV10", "starting_structure": "a calculated one, made by putting other elements into a structure from the Materials Project or the Crystallography Open Database and relaxing it with the learned potential PET-OMat"}, "values": {"magnetic_order": "ferromagnetic", "kind_of_order_is_decided_in_this_method": false, "net_moment_μB_per_formula_unit": 2.0, "magnetisation_T": 0.13, "site_moments_μB": {"Cr": 2.17, "Se": -0.06, "S1": -0.04, "S2": -0.05, "S3": -0.04}, "spin_polarisation_at_fermi_level_percent": -100, "whole_band_gap_of_the_insulating_spin_eV": 1.43, "with_spin_orbit": {"sizes_of_spin_moments_μB": {"Cr": 2.18}, "net_spin_moment_μB_per_formula_unit": 2.0}, "without_it_on_the_same_k_points": {"sizes_of_spin_moments_μB": {"Cr": 2.18}, "net_spin_moment_μB_per_formula_unit": 2.0}, "list_of_orders": [{"order": "parallel spins", "energy_meV_per_magnetic_atom": 0}, {"order": "spins opposed in none of the Cr–Cr pairs at 5.72 Å and all at 6.47 Å", "energy_meV_per_magnetic_atom": 1.5}, {"order": "spins opposed in 1/4 of the Cr–Cr pairs at 5.72 Å and half at 6.47 Å", "energy_meV_per_magnetic_atom": 18.4}, {"order": "spins opposed in half of the Cr–Cr pairs at 5.72 Å and all at 6.47 Å", "energy_meV_per_magnetic_atom": 32}, {"order": "spins opposed in all of the Cr–Cr pairs at 5.72 Å and all at 6.47 Å", "energy_meV_per_magnetic_atom": 37}]}, "ground_state": {"method": "r²SCAN+rVV10", "program": "dft", "energy_above_hull_meV_per_atom": 72}, "notes_on_the_results": {"notes": ["By their coarse meshes of k-points, the list's energies can be several meV off.", "The polarisation is averaged over about 0.1 eV, and is negative since it favours the minority spin.", "The magnetic order is undecided, since the lowest states are too close to rank with confidence. One of them has opposed spins and no net moment, and the values are for another.", "This is the lowest state found from 12 collinear starts. The list's distances and energies, per Cr, are from rougher runs with fewer k-points, on the structure relaxed from parallel spins. With the full k-points, and relaxed only where that promised a gain, the best other state lies 0.9 meV per Cr higher. The list leaves out further states, from +35 up.", "It is a half-metal, with its gap in the majority spin."]}}